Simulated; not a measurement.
{"formula": "BaIrO3", "space_group": "C2/m", "property": "surface energy and work function", "of": {"face": "(1 0 0)", "termination": "Ba, with O at 0.15 Å beneath it as cut"}, "method": {"name": "r²SCAN on a slab", "program": "dft", "known_error": "In our r²SCAN tests on four faces of Fe and Ni, work functions were 0.25 to 1.0 eV too low, and Fe's mean surface energy matched measurement; other magnets' are untested."}, "notes": ["The slab was started in the crystal's magnetic order, and no other was tried at the face.", "The surface stress is rough: in our test on one face of a metal, it went from 0.8 to 1.9 N/m with the mesh and the thickness.", "The cut breaks 25.7 Ba–O (2.72 to 3.18 Å) and 2.3 Ir–O (2.07 Å) bonds per nm², for the two new faces together.", "The slab is bare and stoichiometric. A learned potential (PET-OMat) chose its cut and starting positions, from which r²SCAN relaxed it. A reconstruction may have been missed, and no other thickness was tried.", "The values leave out spin–orbit coupling.", "The remaining notes are on the crystal's structure and ground state.", "A real form can lie above another if it is made at high pressure or temperature. DFT can also misrank two forms, as r²SCAN puts rutile above anatase, and hcp Co above bcc.", "Without a U, r²SCAN can turn an insulating oxide or halide with moments into a metal.", "r²SCAN can give a metal moments that are too large, or that the real one lacks, and can choose the wrong order."], "caution": "The crystal's structure or ground state is in some doubt; see the notes after the results.", "values": {"surface_energy_J_per_m2": 0.78, "work_function_eV": 2.97, "tensile_surface_stress_averaged_over_directions_N_per_m": 0.1, "outer_atoms_move_out_from_slab_middle_A": {"Ba": -0.32}}, "structure": {"cell": {"a": 10.096, "b": 5.751, "c": 14.897, "beta": 103.36}, "sites": [["Ba", "4i", 0.1342, 0, 0.4265], ["Ba", "4i", 0.2709, 0, 0.7482], ["Ba", "4i", 0.3523, 0, 0.0763], ["Ir", "2a", 0, 0, 0], ["Ir", "2d", 0, 0.5, 0.5], ["Ir", "4i", 0.0361, 0, 0.1742], ["Ir", "4i", 0.422, 0, 0.3257], ["O", "4i", 0.1428, 0, 0.9242], ["O", "4i", 0.2139, 0, 0.2705], ["O", "4i", 0.3855, 0, 0.5962], ["O", "8j", 0.0476, 0.2512, 0.762], ["O", "8j", 0.1024, 0.2313, 0.0938], ["O", "8j", 0.1141, 0.2602, 0.5836]], "relaxed_in": "r²SCAN", "starting_structure": "a measured one from the Crystallography Open Database", "slab": {"atoms": 90, "thickness_A": 14.7, "surface_cell": {"a": 5.75, "b": 14.9, "gamma": 90.0}}}, "ground_state": {"method": "r²SCAN", "program": "dft", "energy_above_hull_meV_per_atom": 11, "magnetic_order": "antiferromagnetic", "kind_of_order_is_decided_in_this_method": false}, "notes_on_the_results": {"notes": ["The remaining notes are on the crystal's structure and ground state.", "The crystal lies 11 meV per atom above another structure of this formula, one from our own calculations in space group Pnma.", "The magnetic order is undecided, since the lowest states are too close to rank with confidence."]}, "run_times": {"this_property": ["The learned potential PET-OMat, first guess at the structure, which DFT may not use (30 atoms): 12 s on 4 vCPUs (Intel Xeon).", "The learned potential PET-OMat, screening and relaxations of candidate slabs, 5 runs: from 9 s (at most 96 atoms) to 13 min (at most 96 atoms, 13 faces) on 16 vCPUs, summing to 25 min.", "r²SCAN relaxation in a fixed cell, 3 runs (90 atoms, 21 k-points, spin-polarised, cell with vacuum): from 2.2 h (9 steps) to 3.2 h (12 steps) on 16 vCPUs (AMD EPYC), summing to 8.6 h.", "r²SCAN relaxation in a fixed cell (120 atoms, 12 k-points, spin-polarised, cell with vacuum, 10 steps): 2.5 h on 32 vCPUs (AMD EPYC).", "r²SCAN single point, 4 runs (spin-polarised, cell with vacuum): from 25 min (90 atoms, 40 k-points) to 1.8 h (120 atoms, 24 k-points) on 32 vCPUs (AMD EPYC), summing to 3.4 h.", "r²SCAN single point, 3 runs (30 atoms, spin-polarised): from 17 min (520 k-points) to 45 min (560 k-points) on 16 vCPUs (AMD EPYC), summing to 82 min.", "r²SCAN single point with band energies (120 atoms, 24 k-points, bands at 14 k-points, spin-polarised, cell with vacuum): 2.6 h on 32 vCPUs (AMD EPYC).", "Together these used 439 vCPU-hours.", "These runs were for 4 cuts of its faces together."]}}